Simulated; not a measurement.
{"formula": "ScGa3N4", "space_group": "Cm", "property": "point defect", "of": {"defect": "Ga on N's site", "site": ["N", "2a", 0.3067, 0, 0.3015]}, "method": {"name": "DD-RSH-CAM supercell at one k-point, with the atoms relaxed from where r²SCAN left them after a search in PBEsol, and corrected for its size, with r²SCAN's changes of energy in a larger supercell of 144 atoms", "program": "VASP 6.6.1, with our DFT code for the band gap and the permittivities, and pydefect 0.10.1 for the correction", "known_error": "This sort of defect wasn't checked systematically, but donors' levels deeper than 0.1 eV were 0.4 eV from measured ones on average, and anion vacancies' 0.2 eV; those tests had no larger supercell and no relaxation in the hybrid."}, "notes": ["The remaining notes are on the crystal's structure and ground state.", "The gap in r²SCAN is typically 20 to 30% too narrow, by our tests."], "caution": "Some of these results are doubtful; see the notes after them.", "values": {"host_band_gap_eV": 3.74, "stable_charges": [4, 2, 1, 0, -1, -2], "further_charges_may_be_stable": true, "transition_levels": [{"charges": "+4/+2", "above_valence_band_eV": 1.93, "below_conduction_band_eV": 1.81}, {"charges": "+2/+1", "above_valence_band_eV": 2.22, "below_conduction_band_eV": 1.53}, {"charges": "+1/0", "above_valence_band_eV": 2.34, "below_conduction_band_eV": 1.4}, {"charges": "0/-1", "above_valence_band_eV": 2.98, "below_conduction_band_eV": 0.76}, {"charges": "-1/-2", "above_valence_band_eV": 3.41, "below_conduction_band_eV": 0.34}]}, "structure": {"cell": {"a": 11.922, "b": 3.263, "c": 5.664, "beta": 118.33}, "sites": [["Sc", "2a", 0, 0, 0], ["Ga", "2a", 0.2433, 0, 0.9038], ["Ga", "2a", 0.4974, 0, 0.4916], ["Ga", "2a", 0.7493, 0, 0.4161], ["N", "2a", 0.057, 0, 0.7067], ["N", "2a", 0.3067, 0, 0.3015], ["N", "2a", 0.5645, 0, 0.242], ["N", "2a", 0.8014, 0, 0.8011]], "relaxed_in": "r²SCAN", "starting_structure": "an ordered model of a disordered alloy, made by putting other elements into a structure from the Materials Project or the Crystallography Open Database and relaxing it with the learned potential PET-OMat"}, "ground_state": {"method": "r²SCAN", "program": "our DFT code", "energy_above_hull_meV_per_atom": 135, "magnetic_order": "none"}, "notes_on_the_results": {"notes": ["Charges from +4 to −2 were calculated, in a supercell of 72 atoms whose images lie 9.8 Å apart. There, at one mean-value k-point, away from Γ, VASP relaxed 140 defect structures with PBEsol, and then, with r²SCAN, the best at each charge that the defect held. A relaxation stops, often at its first step in the second functional, once it is predicted to gain under 4 meV more in the first or 8 meV in the second, and that gain is counted. One that runs out of steps may have up to 50 meV left. The size correction (after Kumagai and Oba) uses a static permittivity of 10.5 to 11.8 by axis. Each of three sites of N had its own search through the charges. The numbers here are for the site N2, on which the defect costs least in r²SCAN, to within 0.05 eV, at a charge of 0. Of the four sites that N has, only three were calculated.", "VASP then relaxed the perfect cell and seven of the defect's structures in DD-RSH-CAM, on the same lattice. The perfect cell's atoms moved by up to 0.01 Å, which gained 0.02 eV, and the defect's structures were given the same moves beforehand. The valence-band top is the perfect cell's highest level, moved by r²SCAN's step from its k-point to the true top, and the gap of 3.7 eV is DD-RSH-CAM's by our DFT code. DD-RSH-CAM's share of exact exchange falls from 100% at short range to 17% at long range, which is the inverse of the crystal's electronic permittivity, and is half way between at 0.3 Å.", "With r²SCAN, VASP also relaxed the states that are stable or nearly so in a larger supercell, of 144 atoms whose images lie 12.4 Å apart, and corrected them likewise. That changed their energies by +0.34 eV at +4, −0.02 eV at +3, −0.25 eV at +2, −0.04 eV at +1, +0.04 eV at 0, +0.10 eV at −1 and +0.06 eV at −2. DD-RSH-CAM wasn't run in that cell, and its energies at those charges are given the same changes.", "As the Fermi level rises through the gap, the defect's charge goes from +4 to +2, then +1, then 0, then −1, then −2. (+4/+2) lies 1.93 eV above the valence-band top and 1.81 eV below the conduction-band bottom. It takes more than one electron at once, but there the charge +3 lies 0.01 eV higher, so near that a negative U isn't shown. (+2/+1) lies 2.22 eV above the valence-band top and 1.53 eV below the conduction-band bottom. (+1/0) lies 2.34 eV above the valence-band top and 1.40 eV below the conduction-band bottom. (0/−1) lies 2.98 eV above the valence-band top and 0.76 eV below the conduction-band bottom. (−1/−2) lies 3.41 eV above the valence-band top and 0.34 eV below the conduction-band bottom.", "Counting from the valence-band top, the study from r²SCAN's energies, in HSE06's gap of 3.4 eV, has (+4/+3) at 1.32 eV; (+3/+2) at 1.38 eV; (+2/+1) at 1.67 eV; (+1/0) at 1.95 eV; (0/−1) at 2.55 eV; (−1/−2) at 2.98 eV. That puts (+4/+3) 2.07 eV, (+3/+2) 2.01 eV, (+2/+1) 1.72 eV, (+1/0) 1.44 eV, (0/−1) 0.84 eV and (−1/−2) 0.41 eV below HSE06's conduction-band bottom.", "At a charge of −2, it has 4 Ga at 2.28 Å and 1 Sc at 2.91 Å, where N had 4 Ga at 2.00 Å. At a charge of −1, with one unpaired electron and 44% of the atoms' spin on two Ga, it has 4 Ga at 2.30 to 2.37 Å and 1 Sc at 3.01 Å, where N had 4 Ga at 2.00 Å. At a charge of 0, with two unpaired electrons and 31% of the atoms' spin on one Ga, it has 4 Ga at 2.33 to 2.40 Å and 1 Sc at 3.07 Å, where N had 4 Ga at 2.00 Å and 1 Sc at 3.22 Å. At a charge of +1, with one unpaired electron and 49% of the atoms' spin on two Ga, it has 4 Ga at 2.35 to 2.63 Å and 1 Sc at 3.14 Å, where N had 4 Ga at 2.00 Å and 1 Sc at 3.22 Å. At a charge of +2, it has 2 N at 2.32 to 2.79 Å and 4 Ga at 2.40 to 2.79 Å, where N had 4 Ga at 2.00 Å, and lies 0.7 Å off the site, and one Ga atom has moved 1.0 Å away from the defect's site.", "The defect's own relaxation in DD-RSH-CAM gained 0.02 eV at +4, 0.04 eV at +3, 0.04 eV at +2, 0.06 eV at +1, 0.03 eV at 0, 0.03 eV at −1 and 0.02 eV at −2.", "The following capture's numbers are only for information, and aren't settled, since one of its two states isn't counted as stable. At a charge of +2 the defect can capture a hole from the valence-band top, which frees 1.92 eV. The atoms then move, by 11.5 amu^½ Å in mass-weighted distance, and give 0.77 eV to phonons, so the emission peaks at 1.15 eV. Of that relaxation, 0.20 eV is the correction for the cell's size, mostly for the ions' polarisation beyond it. The motion and its forces are only those within the cell. By the forces that set off that motion, the phonons' mean energy is 43 meV, and so the Huang–Rhys factor is 18. That makes the band 0.43 eV wide at half its height in the cold, and 0.52 eV at 300 K. The two states' parabolas cross 0.43 eV up, which is the classical barrier to capture without light. Any error in DD-RSH-CAM's gap passes into these energies. This capture is at the level (+3/+2), 1.92 eV above the valence-band top and 1.82 eV below the conduction-band bottom. That isn't among the levels above, since the state at a charge of +3 misses being stable by 0.01 eV where it comes nearest. In that state, with one unpaired electron and 45% of the atoms' spin on two Ga, it has 2 N at 2.15 to 2.53 Å and 3 Ga at 2.40 to 2.61 Å, where N had 4 Ga at 2.00 Å, and lies 0.9 Å off the site, and one Ga atom has moved 1.0 Å away from the defect's site.", "The levels on the other sites are only for information, and are from r²SCAN's energies in the first supercell, counted from HSE06's valence-band top. On N1 it costs 0.27 eV less in mid-gap, and has (+4/+2) at 1.77 eV; (+2/+1) at 2.05 eV; (+1/0) at 2.23 eV; (0/−1) at 3.34 eV. On N3 it costs 0.09 eV less in mid-gap, and has (+4/+3) at 1.74 eV; (+3/+2) at 1.90 eV; (+2/+1) at 2.42 eV; (+1/0) at 2.65 eV.", "No charge more positive than +4 was calculated, though it may reach one, so a level may be missing. Each charge's spin was chosen in PBEsol, at a k-point that splits degenerate levels, so a higher one may be the true one. Only the nearest neighbours are listed, so longer bonds may be left out. An element's sites are numbered in the order in which the structure lists them.", "The charge +1 is stable by only 0.06 eV, which is within this method's error, so it may not be stable at all."]}, "run_times": {"this_property": ["Our DFT code, r²SCAN DFPT permittivity and Born charges with their ground state (8 atoms, 160 k-points, further k-points of its own for the field's response): 51 s on 4 vCPUs (Intel Xeon 6975P-C).", "Our DFT code, RPA@r²SCAN dielectric matrix at one q-point with its ground state (8 atoms, 6 k-points, 870 empty bands, 150 eV screening cutoff): 11 s on 4 vCPUs (AMD EPYC).", "Our DFT code, DD-RSH-CAM single point (8 atoms, 108 k-points): 21 s on 16 vCPUs (AMD EPYC).", "Our DFT code, DD-RSH-CAM's screened stand-in single point with band energies (8 atoms, 108 k-points, bands at 4 k-points): 59 s on 16 vCPUs (AMD EPYC).", "Our DFT code, r²SCAN single point (8 atoms, 96 k-points): 5 s on 4 vCPUs (Intel Xeon 6975P-C).", "Our DFT code, HSE06 single point with band energies (8 atoms, 108 k-points, bands at 4 k-points): 42 s on 16 vCPUs (AMD EPYC).", "Our DFT code, r²SCAN single point with band energies (8 atoms, 225 k-points, bands at 4 k-points): 8 s on 4 vCPUs (AMD EPYC 9R45).", "Our DFT code, r²SCAN DFPT Γ-point phonons, permittivity and Born charges with their ground state (8 atoms, 160 k-points, further k-points of its own for the field's response): 17 s on 16 vCPUs (AMD EPYC).", "pydefect, finite-size charge corrections, 137 runs: 2 to 3 s each on 4 vCPUs, summing to 5.3 min.", "Its runs, timed or not, include those on the perfect crystal, and the semilocal search for the defect's structures."]}}